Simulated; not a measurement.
{"formula": "BaMg2(PO4)2", "space_group": "R-3", "property": "relaxed structure and formation energy", "method": {"name": "r²SCAN", "program": "dft", "known_error": "On oxides and halides in our tests, it missed measured formation enthalpies by 0.07 eV per atom and volumes by 1% on average. Its competing phases and elements may have used one too. Put on one zero, their energies agreed within 0.13 meV per atom in nine of ten, but about one magnetic run in fifty ended in another state."}, "notes": ["A learned potential took the relaxation's first steps, and DFT finished it. No distortion of lower symmetry was looked for, except any that an order of spins or orbitals brings, so the crystal may be unstable against one.", "The hull is built from a list of measured and predicted phases of these elements, in the same method. Most of those were relaxed by a learned potential and then loosely by DFT, which in a few left the potential's cell as it was.", "A label such as O1 counts that element's sites, in the structure's order.", "The formation energy is relative to bcc Ba, hcp Mg, black P (measured enthalpies usually start from red P or else from white P, which lies higher) and O₂ molecules.", "Our list of phases has no other structure of this formula, so none was compared.", "The gap in r²SCAN is typically 20 to 30% too narrow, by our tests."], "values": {"formation_energy_eV_per_atom": -2.967, "energy_above_hull_meV_per_atom": 0, "cohesive_energy_eV_per_atom": 5.66, "band_gap_eV": 6.41, "gap_is_direct": true, "least_direct_gap_eV": 6.41, "density_g_per_cm3": 3.97, "volume_Å3_per_atom": 12.08, "magnetic_order": "none", "dimensions_of_bonding": 3, "is_polar": false, "nearest_neighbours_Å": {"P–O": 1.51, "Mg–O": 2.05, "Ba–O": 2.87}, "neighbours": {"Ba": "12 O (6 at 2.87 and 6 at 3.15 Å)", "Mg": "6 O (3 at 2.05 and 3 at 2.08 Å) [MgO₆ octahedron, angles 84 to 95°]", "P": "4 O (1 at 1.51 and 3 at 1.56 Å)", "O1": "1 P at 1.51 Å and 3 Ba at 2.87 Å", "O2": "1 P at 1.56 Å, 2 Mg at 2.05 and 2.08 Å and 1 Ba at 3.15 Å"}, "shortest_distances_of_other_pairs_Å": {"Mg–Mg": 2.81, "Ba–Mg": 3.94}, "lowest_mixture_of_other_formulas": [{"formula": "Mg3(PO4)2", "space_group": "P2_1/c", "share_of_atoms": 0.5, "formation_energy_eV_per_atom": -2.855, "structure_is_from": "the Materials Project"}, {"formula": "Ba2Mg(PO4)2", "space_group": "P2_1/c", "share_of_atoms": 0.5, "formation_energy_eV_per_atom": -3.055, "structure_is_from": "the Materials Project"}], "energy_above_that_mixture_meV_per_atom": -12}, "structure": {"cell": {"a": 4.85, "c": 23.14}, "sites": [["Ba", "3a", 0, 0, 0], ["Mg", "6c", 0, 0, 0.1704], ["P", "6c", 0, 0, 0.4267], ["O", "6c", 0, 0, 0.3613], ["O", "18f", 0.0117, 0.3087, 0.551]], "relaxed_in": "r²SCAN", "before_relaxation": {"source": "a calculated one from the Open Quantum Materials Database", "space_group": "R-3", "cell": {"a": 4.821, "c": 22.914}, "sites": [["Ba", "3a", 0, 0, 0], ["Mg", "6c", 0, 0, 0.1699], ["P", "6c", 0, 0, 0.4259], ["O", "6c", 0, 0, 0.3595], ["O", "18f", 0.0103, 0.3114, 0.5516]]}}, "notes_on_the_results": {"notes": ["Through its 12 O, Ba shares faces with 2 Mg, edges with 6 Ba and 6 P, and corners with 6 Mg. Through its 6 O, Mg shares a face with 1 Ba, edges with 3 Mg, and corners with 3 Ba and 6 P. Through its 4 O, P shares edges with 3 Ba, and corners with 6 Mg.", "The relaxed crystal is itself among the listed phases, one from OQMD.", "No moments survive from a start with parallel spins.", "The band gap is direct, at Γ."]}, "run_times": {"relaxation_and_ground_state": ["The learned potential PET-MAD, first guess at the structure, which DFT may not use (13 atoms): 14 s on 4 vCPUs (Intel Xeon).", "r²SCAN single point, 2 runs (13 atoms): 9 s (64 k-points, spin-polarised) and 12 s (256 k-points) on 4 vCPUs (AMD EPYC).", "r²SCAN relaxation (13 atoms, 64 k-points, 5 steps): 8 s on 4 vCPUs (AMD EPYC).", "r²SCAN single point with band energies, 2 runs (13 atoms, 64 k-points): 6 s (bands at 3 k-points) and 12 s (bands at 68 k-points) on 4 vCPUs (AMD EPYC).", "Together these used 4.1 vCPU-minutes."]}}